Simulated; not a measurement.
{"formula": "BiSiTe3", "space_group": "R-3", "property": "lattice thermal conductivity", "of": {"temperature_K": 600}, "method": {"name": "the phonons' Boltzmann equation with three-phonon, four-phonon and isotope scattering, and wave-like tunnelling between branches, on forces from r²SCAN+rVV10", "program": "The DFT code, phono3py 4.13 and FourPhonon 1.3, with our own scripts for the force constants", "known_error": "In our test of r²SCAN+rVV10 near 300 K on 14 crystals of layers or chains, and none of molecules, it was typically a factor of 1.4 from the measured value, and mostly too high."}, "notes": ["The crystal is taken as perfectly ordered, and any mixing of its elements on one kind of site, as in a solid solution, would usually lower the conductivity, and greatly if their masses differ widely.", "The conductivity is a mean over directions, for the perfect lattice as it is at 0 K, whether or not that survives to this temperature.", "The force constants were fitted to the forces in 142 randomly displaced supercells, with Born charges found by perturbation theory with r²SCAN.", "Across weak bonds the value is the least sure: in three layered crystals, other random supercells moved it by 11 to 24%, and the ratio of the best direction to the worst by up to 37%.", "The strongest bonds set the cubic forces' share, which says little of a loosely held atom.", "The carriers' medians are weighted by the heat that each mode carries, and that of the free path needn't be the product of the other two. These medians follow whichever modes still carry the heat, so more scattering can raise them.", "The carriers' speed along a direction is only its part that way, and the figures that name no direction are of the mean.", "Branches are counted from the lowest at each wavevector.", "The phonons' mesh has 1,089 wavevectors, and a listed mode's share of the heat is that of all its equivalent wavevectors together. The modes nearest Γ also stand for the longer waves that the mesh misses, so their shares, and those of the lowest frequencies, depend on the mesh.", "Tunnelling between branches is in the conductivity, and is left out of the shares of the heat and of the medians.", "The grains' walls are taken to scatter every phonon. The values by axis within one grain have the bulk crystal's tunnelling.", "Wavevectors q are in the reciprocal axes of the conventional cell.", "The vibrations are calculated without spin–orbit coupling, which can shift them with such heavy atoms.", "The remaining notes are on the crystal's structure and ground state.", "The ground state's two gaps alone don't show whether spin–orbit coupling has inverted the bands.", "Without spin–orbit coupling, the gap in r²SCAN+rVV10 of a compound of Pb, Bi or Po can be far wider than the real one, as it is in PbTe and Bi₂Te₃.", "With spin–orbit coupling a gap in r²SCAN+rVV10 is usually too narrow, unless the bands are inverted, so it needn't be nearer the real one than the gap without."], "values": {"conductivity_W_per_m_K": 1.0, "conductivity_by_axis_W_per_m_K": {"a": 1.4, "b": 1.4, "c": 0.4}, "isotopically_pure_conductivity_W_per_m_K": 1.0, "conductivity_in_100_nm_grains_W_per_m_K": 0.79, "conductivity_by_axis_within_one_100_nm_grain_W_per_m_K": {"a": 1.0, "b": 1.0, "c": 0.29}, "frequency_below_which_heat_is_carried_in_100_nm_grains_cm-1": {"50%": 28, "90%": 68}, "percent_of_heat_by_the_lowest_three_branches_in_100_nm_grains": 57, "lattice_thermal_diffusivity_mm2_per_s": 0.86, "isochoric_heat_capacity_MJ_per_m3_K": 1.21, "heat_carriers": {"median_free_path_nm": 25, "median_speed_km_per_s": 1.4, "median_lifetime_ps": 14, "percent_of_heat_capacity_that_carries_half_the_heat": 1.1}, "heat_carriers_along_the_best_direction": {"median_speed_km_per_s": 1.2, "median_lifetime_ps": 13, "percent_of_heat_capacity_that_carries_half_the_heat": 0.76}, "heat_carriers_along_the_worst_direction": {"median_speed_km_per_s": 0.85, "median_lifetime_ps": 28, "percent_of_heat_capacity_that_carries_half_the_heat": 0.22}, "frequency_below_which_heat_is_carried_cm-1": {"50%": 24, "90%": 58}, "percent_of_heat_by_frequency_cm-1": {"0 to 10": 7, "10 to 20": 33, "20 to 30": 22, "30 to 40": 14, "40 to 50": 7, "50 to 60": 6, "60 to 70": 3, "70 to 80": 1, "80 to 90": 2, "over 90": 5}, "percent_of_heat_by_branch": {"1": 24, "2": 21, "3": 20, "4": 16, "5": 5, "6": 4, "7 to 30": 10}, "modes_that_carry_the_most_heat": [{"branch": 3, "at": "q = (1/11, 0, 0)", "equivalent_wavevectors": 6, "frequency_cm-1": 15, "speed_km_per_s": 3.1, "lifetime_ps": 48, "percent_of_heat": 5.8}, {"branch": 3, "at": "q = (0, 1/11, 1/3)", "equivalent_wavevectors": 6, "frequency_cm-1": 17, "speed_km_per_s": 2.8, "lifetime_ps": 28, "percent_of_heat": 2.6}, {"branch": 3, "at": "q = (1/11, 0, 1/3)", "equivalent_wavevectors": 6, "frequency_cm-1": 18, "speed_km_per_s": 2.8, "lifetime_ps": 28, "percent_of_heat": 2.5}, {"branch": 2, "at": "q = (1/11, 0, 0)", "equivalent_wavevectors": 6, "frequency_cm-1": 9, "speed_km_per_s": 1.9, "lifetime_ps": 52, "percent_of_heat": 2.4}, {"branch": 1, "at": "q = (0, 1/11, 1/3)", "equivalent_wavevectors": 6, "frequency_cm-1": 10, "speed_km_per_s": 1.6, "lifetime_ps": 65, "percent_of_heat": 2.0}, {"branch": 2, "at": "q = (0, 1/11, 1/3)", "equivalent_wavevectors": 6, "frequency_cm-1": 11, "speed_km_per_s": 1.7, "lifetime_ps": 52, "percent_of_heat": 1.7}, {"branch": 2, "at": "q = (1/11, 0, 1/3)", "equivalent_wavevectors": 6, "frequency_cm-1": 10, "speed_km_per_s": 1.4, "lifetime_ps": 72, "percent_of_heat": 1.7}, {"branch": 1, "at": "q = (1/11, 0, 0)", "equivalent_wavevectors": 6, "frequency_cm-1": 6, "speed_km_per_s": 1.2, "lifetime_ps": 97, "percent_of_heat": 1.7}], "heat_capacity_weighted_anharmonic_linewidth_percent_of_frequency": 3.9, "that_linewidth_without_four_phonon_scattering_percent": 2.5, "cubic_forces_at_classical_thermal_displacements_percent_of_harmonic": 26, "four_phonon_percent_of_heat_carrying_phonons_scattering": 14, "tunnelling_percent_of_conductivity": 11}, "structure": {"cell": {"a": 7.302, "c": 21.84}, "sites": [["Bi", "6c", 0, 0, 0.1671], ["Si", "6c", 0, 0, 0.4471], ["Te", "18f", 0.002, 0.3272, 0.591]], "relaxed_in": "r²SCAN+rVV10", "starting_structure": "a calculated one from the Open Quantum Materials Database"}, "ground_state": {"method": "r²SCAN+rVV10", "program": "dft", "energy_above_hull_meV_per_atom": 0, "magnetic_order": "none"}, "notes_on_the_results": {"notes": ["The conductivity would be 14% higher without four-phonon scattering, and 1% lower in the relaxation-time approximation.", "Our own correction for the longest sound waves, which phono3py's mesh samples poorly, gives 9% of the conductivity.", "Tunnelling isn't calculated again for the mean values without four-phonon scattering, with one isotope of each element and in grains, but is held at 0.11 W/(m K).", "By the fitted force constants, the lowest optical mode at Γ is 30 cm⁻¹, with 60% of its kinetic energy on Bi and 40% on Te; and the lowest mode of the waves that double the cell, at q = (0, 0, 3/2), is 17 cm⁻¹, moving the atoms mostly perpendicular to c, with 54% of its kinetic energy on Te and 42% on Bi. Under 40 cm⁻¹ the fit can be off by tens of cm⁻¹, and can hide a weak instability.", "A separate calculation of its harmonic spectrum, by frozen waves, found no imaginary mode at its own wavevectors."]}, "run_times": {"this_property": ["Drawing of randomly displaced supercells: 2 s on 4 vCPUs (AMD EPYC).", "r²SCAN+rVV10 single point, 146 runs: from 6 s (30 atoms, 6 k-points) to 35 s (50 atoms, 12 k-points) on 16 vCPUs (AMD EPYC), summing to 38 min.", "r²SCAN DFPT permittivity and Born charges with their ground state (10 atoms, 81 k-points, further k-points of its own for the field's response): 1.7 min on 16 vCPUs (AMD EPYC).", "phono3py and FourPhonon, phonon Boltzmann transport with three-phonon scattering and randomly sampled four-phonon processes, after a fit of force constants to given forces (10 atoms, 1,089 three-phonon q-points): 3.8 min on 16 vCPUs (AMD EPYC).", "Together these used 12 vCPU-hours."]}}